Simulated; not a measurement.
{"formula": "Zr2PdZn", "space_group": "P4/mmm", "property": "optical response and colour of a metal", "method": {"name": "r²SCAN", "program": "dft", "known_error": "In our tests on 21 metals, its reflectance near 633 nm missed the measured one by 4 percentage points in the median, but by 19 to 28 in copper, TiN and AuAl₂, and in an earlier test by 38 in VN."}, "notes": ["The spectrum is that of independent particles, without local fields or spin–orbit coupling. The free electrons' damping isn't calculated, but taken as 0.1 eV. The transitions between bands are smeared by 0.1 eV, and their lifetimes, which would smooth peaks and dips, are left out.", "A reflectance is a flat surface's at normal incidence, and the colour is that of its mirror reflection in daylight. They and ε are means over polarisations. The film is free-standing and has that mean ε, and the sunlight is AM1.5G. The sphere is far smaller than the wavelength, and a value for a range is a mean over photon energy.", "These are the figures of the magnetic order that is given, and can change much with that order. The plasma energy and colour can be far off if the moments are false.", "The lowest plasmon is taken as the first energy at which ε₁ rises through zero with an ε₂ under 2, or under 5 if that zero is sharp. The strongest peak of energy loss can lie far higher. Over 8 eV ε₁ often grazes zero, so the plasmon can be many eV wide, and another zero could have counted. Its energy hasn't been tested against measurement."], "caution": "The crystal's structure or ground state is in some doubt; see the notes after the results.", "values": {"unscreened_plasma_energy_of_free_electrons_eV": 4.2, "least_unscreened_plasma_energy_over_polarisations_eV": 4.14, "polarisation_of_plasmon_and_onset": "none, as they are those of the mean ε", "lowest_plasmon_eV": 13.5, "interband_onset_eV": null, "reflectance_percent": {"450 nm": 43, "550 nm": 52, "633 nm": 56, "650 nm": 56}, "permittivity_at_633_nm": {"ε1": -4.7, "ε2": 14}, "interband_ε2": {"0.5 eV": 93, "0.75 eV": 59, "1 eV": 40, "1.25 eV": 28, "1.5 eV": 19, "2 eV": 14, "3 eV": 10, "5 eV": 7.5}, "plasmonic_quality_−ε1/ε2_at_633_nm": 0.32, "colour_CIELAB": {"L*": 77, "a*": 1, "b*": 9, "C*": 9}, "sunlight_absorbed_by_an_opaque_piece_percent": 38, "daylight_through_a_10_nm_film_percent": 34, "width_of_hyperbolic_range_eV": 0.0, "absorption_of_a_small_sphere_in_water_um2_per_um3": {"400 to 700 nm": 21, "700 to 1350 nm": 5.3}, "mean_interband_ε2_from_800_to_2500_nm": 44}, "structure": {"cell": {"a": 4.481, "c": 3.688}, "sites": [["Zr", "2e", 0, 0.5, 0.5], ["Pd", "1a", 0, 0, 0], ["Zn", "1c", 0.5, 0.5, 0]], "relaxed_in": "r²SCAN", "starting_structure": "a calculated one from the Alexandria database"}, "ground_state": {"method": "r²SCAN", "program": "dft", "energy_above_hull_meV_per_atom": 74, "magnetic_order": "antiferromagnetic", "kind_of_order_is_decided_in_this_method": false}, "notes_on_the_results": {"notes": ["The free electrons' plasma energy is 4.20 eV (4.2 across c and 4.1 along c). The mean ε₁ first rises through zero at 2.76 eV, but with an ε₂ of 10 that is too damped to count as a plasmon. The lowest zero that is sharp, or has little loss, is the plasmon at 13.50 eV.", "Up to 8 eV, the mean ε₂ of the transitions between bands has a local peak of 9.0 at 6.1 eV. It is already over 1 at 0.3 eV, the lowest energy that is looked at, so no onset is given. A clear window, in which it stays under 1 just above the plasmon, is looked for only where the plasmon lies under 5 eV.", "At 633 nm, depending on the polarisation, it reflects 54% across c and 58% along c, a contrast of 4 points.", "The absorption of a small sphere of it in water has no strong, clear peak between 0.5 and 5 eV, but rises to 60 μm² per μm³ by 5 eV. The sphere's plasmon needs ε₁ near −3.5 and a small ε₂.", "From 4.47 eV to 5.37 eV, ε₁ is negative for one polarisation and positive for another, and that is the widest of several such stretches. But to count as hyperbolic it has to be larger in size than ε₂ in both, and no such range is 0.05 eV wide. Within that stretch it comes nearest at 5.05 eV, where ε is −0.85 + 7.7i across c and 0.74 + 6.9i along c.", "The remaining notes are on the crystal's structure and ground state.", "The magnetic order is undecided, since the lowest states are too close to rank with confidence. Only some starts reach its moments, and DFT often gives such a metal moments that the real one lacks, so this one's may not be real."]}, "run_times": {"this_property": ["r²SCAN single point with independent-particle optics (8 atoms, 1,440 k-points, 720-point k-mesh for the optics, 131 bands, k·p interpolation between the k-points, spin-polarised): 72 s on 16 vCPUs (AMD EPYC)."]}}